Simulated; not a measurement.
{"formula": "AgHg2PO4", "space_group": "Pbam", "property": "electric field gradients and quadrupole couplings", "method": {"name": "r²SCAN", "program": "dft", "known_error": "These runs use's own PAW data, which differ from the ground state's."}, "notes": ["The gradients are for atoms at rest. Vzz is the tensor's principal value of largest size. A coupling is the size of eQVzz/h, for the isotope's tabulated quadrupole moment Q (Stone, IAEA, INDC(NDS)-0833, 2021). A site's number counts its element's sites in the structure's order.", "Spin–orbit coupling is left out, which can move the gradients at and beside Hg. In our tests it moved some heavy elements' by next to nothing, and Bi's in Bi₂Se₃ by over half.", "We haven't compared a gradient at Hg with measurement, so the known error doesn't cover it.", "The remaining notes are on the crystal's structure and ground state.", "r²SCAN puts Cu's and Ag's filled d levels too high, so such a compound's gap is typically 0.8 to 1.5 eV too narrow, and can close."], "caution": "Some of these results are doubtful; see the notes after them.", "values": {"sites": {"Ag": {"Vzz_1e21_V_per_m2": 6.57, "asymmetry": 0.3}, "Hg": {"Vzz_1e21_V_per_m2": -31.6, "asymmetry": 0.12, "Vzz_axis": "at 35° to its shortest bond (to O)", "isotope": "201Hg", "quadrupole_coupling_size_MHz": 296, "highest_NQR_line_MHz": 148}, "P": {"Vzz_1e21_V_per_m2": -1.26, "asymmetry": 0.61}, "O1": {"Vzz_1e21_V_per_m2": 8.32, "asymmetry": 0.93, "isotope": "17O", "quadrupole_coupling_size_MHz": 5.15, "highest_NQR_line_MHz": 1.38}, "O2": {"Vzz_1e21_V_per_m2": -9.14, "asymmetry": 0.88, "isotope": "17O", "quadrupole_coupling_size_MHz": 5.66, "highest_NQR_line_MHz": 1.53}, "O3": {"Vzz_1e21_V_per_m2": 8.9, "asymmetry": 0.71, "isotope": "17O", "quadrupole_coupling_size_MHz": 5.51, "highest_NQR_line_MHz": 1.53}}}, "structure": {"cell": {"a": 8.658, "b": 9.295, "c": 6.216}, "sites": [["Ag", "4g", 0.0292, 0.1492, 0], ["Hg", "8i", 0.247, 0.9687, 0.2119], ["P", "4h", 0.0429, 0.7147, 0.5], ["O", "4h", 0.119, 0.8653, 0.5], ["O", "4h", 0.1692, 0.595, 0.5], ["O", "8i", 0.0513, 0.301, 0.2912]], "relaxed_in": "r²SCAN", "starting_structure": "a measured one from the Crystallography Open Database"}, "ground_state": {"method": "r²SCAN", "program": "dft", "energy_above_hull_meV_per_atom": 0, "magnetic_order": "none"}, "notes_on_the_results": {"notes": ["Among the atoms of Hg, Vzz lies along 4 different directions.", "Where the asymmetry is near 1, Vzz's sign and axis say little."]}, "run_times": {"this_property": ["r²SCAN single point with electric field gradients (32 atoms, 72 k-points): 2.4 min on 4 vCPUs (Intel Xeon)."]}}